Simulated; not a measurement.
{"formula": "CaIrGa3Al", "space_group": "Pmma", "property": "Mössbauer parameters", "of": {"nucleus": "193Ir"}, "method": {"name": "r²SCAN", "program": "dft", "known_error": "These runs use's own PAW data, which differ from the ground state's."}, "notes": ["Spin–orbit coupling is left out, which can move the gradients at and beside Ir. In our tests it moved some heavy elements' by next to nothing, and Bi's in Bi₂Se₃ by over half."], "structure": {"cell": {"a": 7.852, "b": 4.007, "c": 6.93}, "sites": [["Ca", "2e", 0.25, 0, 0.387], ["Ir", "2e", 0.25, 0, 0.8098], ["Ga", "2f", 0.25, 0.5, 0.0604], ["Ga", "4j", 0.0605, 0.5, 0.6925], ["Al", "2a", 0, 0, 0]], "relaxed_in": "r²SCAN", "starting_structure": "a calculated one from the Open Quantum Materials Database"}, "values": {"sites": {"Ir": {"isomer_shift_mm_per_s": 0.48, "quadrupole_splitting_mm_per_s": 0.33, "Vzz_1e21_V_per_m2": 1.93, "asymmetry": 0.78, "Vzz_axis": "along c"}}}, "ground_state": {"method": "r²SCAN", "program": "dft", "energy_above_hull_meV_per_atom": 59, "magnetic_order": "none"}, "notes_on_the_results": {"notes": ["The parameters are for atoms at rest. Velocities are for the γ ray of 73 keV. The splitting has the sign of eQVzz, for the ground level's tabulated quadrupole moment Q of +751 mb (Stone, IAEA, INDC(NDS)-0833, 2021).", "At Ir, a coarser mesh of k-points changes the quadrupole splitting by 0.04 mm/s.", "By Löwdin's projections in the DFT code, Ir's d orbitals hold 8.16 electrons, and dxy + dx²−y² − (dxz + dyz)/2 − dz² is −0.07, with z along the axis of Vzz. These counts move charge from anions to cations, so they compare only between sites with like neighbours, and to about 0.03 electron. A positive imbalance makes Vzz more positive, but uneven p orbitals, which aren't counted, often outweigh it.", "The isomer shift is against Ir metal, from the density at the nucleus by a straight line that is fitted to the measured shifts of 7 sites. So few sites make the known error itself unsure, and five of them are complex ions, which we calculated in salts of our own choice."]}, "run_times": {"this_property": ["r²SCAN single point with electric field gradients (12 atoms, 840 k-points): 31 s on 4 vCPUs (AMD EPYC).", "r²SCAN single point with electric field gradients on a coarser k-mesh as a check (12 atoms, 400 k-points): 42 s on 4 vCPUs (Intel Xeon).", "r²SCAN single point (12 atoms, 400 k-points): 47 s on 4 vCPUs (AMD EPYC).", "Together these used 8.0 vCPU-minutes."]}}